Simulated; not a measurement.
{"formula": "CaZr(SO4)3", "space_group": "R3c", "property": "point defect", "of": {"defect": "interstitial H"}, "method": {"name": "DD-RSH-CAM supercell at one k-point, with the atoms held where r²SCAN left them after a search in PBEsol, and corrected for its size", "program": "VASP 6.6.1, with our DFT code for the band gap and the permittivities, and pydefect 0.10.1 for the correction", "known_error": "Hydrogen's levels were 0.13 eV from measured ones on average in eight semiconductors, though in wide gaps it came out deep where a shallow state is also seen."}, "notes": ["Charges from +1 to −1 were calculated, in a supercell of 102 atoms whose images lie 9.4 Å apart. There, at one mean-value k-point, away from Γ, VASP relaxed eleven defect structures with PBEsol, and then, with r²SCAN, the best at each charge that the defect held. A relaxation stops, often at its first step in the second functional, once it is predicted to gain under 4 meV more in the first or 8 meV in the second, and that gain is counted. One that runs out of steps may have up to 50 meV left. The size correction (after Kumagai and Oba) uses a static permittivity of 7.2 to 7.4 by axis.", "VASP then ran DD-RSH-CAM on four of the defect's structures and on the perfect cell, with the atoms held. Those are the states that were stable in r²SCAN or might become so, and the hybrid hasn't tested any other charge. The valence-band top is the perfect cell's highest level, moved by r²SCAN's step from its k-point to the true top, and the gap of 9.1 eV is DD-RSH-CAM's by our DFT code. DD-RSH-CAM's share of exact exchange falls from 100% at short range to 40% at long range, which is the inverse of the crystal's electronic permittivity, and is half way between at 0.4 Å. Where a band edge is made of d levels whose shell isn't full, DD-RSH-CAM's gap can be far too wide: by 1 to 3 eV in the monoxides from MnO to NiO (Liu et al., 2020, J. Phys.: Condens. Matter 32, 015502). In our tests it is 0.7 eV too wide in TiO₂, whose shell is empty, and in LiCoO₂, whose cobalt has no moment, it is 6.5 eV where HSE06 gives 4.2.", "Only its likeliest places were calculated, so a lower one may have been missed. Only the nearest neighbours are listed, so longer bonds may be left out.", "The remaining notes are on the crystal's structure and ground state.", "The gap in r²SCAN is typically 20 to 30% too narrow, by our tests."], "caution": "Some of these results are doubtful; see the notes after them.", "structure": {"cell": {"a": 8.993, "c": 23.618}, "sites": [["Ca", "6a", 0, 0, -0.0044], ["Zr", "6a", 0, 0, 0.2075], ["S", "18b", 0.0682, 0.3731, 0.2728], ["O", "18b", 0.0283, 0.2073, 0.5582], ["O", "18b", 0.0747, 0.2132, 0.2585], ["O", "18b", 0.0958, 0.4373, 0.6237], ["O", "18b", 0.1906, 0.4527, 0.3218]], "relaxed_in": "r²SCAN", "starting_structure": "a calculated one from the Materials Project"}, "values": {"host_band_gap_eV": 9.09, "stable_charges": [1, -1], "transition_levels": [{"charges": "+1/-1", "above_valence_band_eV": 6.54, "below_conduction_band_eV": 2.55}]}, "ground_state": {"method": "r²SCAN", "program": "our DFT code", "energy_above_hull_meV_per_atom": 2, "magnetic_order": "none"}, "notes_on_the_results": {"notes": ["As the Fermi level rises through the gap, the defect's charge goes from +1 to −1. (+1/−1) lies 6.54 eV above the valence-band top and 2.55 eV below the conduction-band bottom. It takes more than one electron at once (negative U), and there the charge 0 lies 0.29 eV higher.", "Counting from the valence-band top, the study from r²SCAN's energies, in HSE06's gap of 5.9 eV, has (+1/−1) at 4.09 eV. That puts (+1/−1) 1.82 eV below HSE06's conduction-band bottom.", "At a charge of +1, it has 1 O at 1.02 Å. At a charge of −1, it has 1 S at 1.35 Å, and one S atom has moved 1.6 Å towards it.", "At a charge of −1, DD-RSH-CAM leaves a force of 3.4 eV/Å, net of any in the perfect cell, on an atom, so that state might gain up to some tenths of an eV by relaxing."]}, "run_times": {"this_property": ["Our DFT code, r²SCAN DFPT permittivity and Born charges with their ground state (34 atoms, 16 k-points, further k-points of its own for the field's response): 23 s on 16 vCPUs (AMD EPYC).", "Our DFT code, RPA@r²SCAN dielectric matrix at one q-point with its ground state (34 atoms, 1 k-point, 2,300 empty bands, 100 eV screening cutoff): 82 s on 16 vCPUs (Intel Xeon).", "Our DFT code, DD-RSH-CAM single point (34 atoms, 16 k-points): 2.9 min on 16 vCPUs (Intel Xeon).", "Our DFT code, r²SCAN single point (34 atoms, 16 k-points): 9 s on 4 vCPUs (AMD EPYC).", "Our DFT code, HSE06 single point (34 atoms, 16 k-points): 2.1 min on 16 vCPUs (Intel Xeon).", "Our DFT code, r²SCAN single point with band energies (34 atoms, 50 k-points, bands at 4 k-points): 22 s on 16 vCPUs (Intel Xeon).", "Our DFT code, r²SCAN DFPT Γ-point phonons, permittivity and Born charges with their ground state (34 atoms, 16 k-points, further k-points of its own for the field's response): 83 s on 16 vCPUs (AMD EPYC).", "pydefect, finite-size charge corrections, 19 runs: 2 to 5 s each on 4 vCPUs (AMD EPYC), summing to 52 s.", "Its runs, timed or not, include those on the perfect crystal, and the semilocal search for the defect's structures."]}}